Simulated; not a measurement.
{"formula": "BaCd2Sb2", "space_group": "P-3m1", "property": "band gap", "method": {"name": "HSE06, without phonons or spin–orbit coupling, but for the values that name the coupling", "program": "dft", "known_error": "In our tests on 27 semiconductors to which it gave under 1 eV, HSE06 missed the measured gap by 0.2 eV on average."}, "notes": ["HSE06's band edges were sought on its k-mesh, at points where the ground state's bands lie at or near their edges, and where its own levels pointed to a narrower gap. So a place that symmetry doesn't fix is usually taken from those bands, and is only rough.", "The change that spin–orbit coupling makes to the gap is from HSE06 made self-consistent with it.", "The gap with the coupling is the one to compare with measurement.", "In our tests on 16 gaps under 4 eV, HSE06 with the coupling was 0.2 eV narrower than measured on average, and it can be 1 eV narrower in an ionic crystal.", "Coordinates of k are in the reciprocal axes of the conventional cell."], "caution": "The crystal's structure or ground state is in some doubt; see the notes after the results.", "structure": {"cell": {"a": 4.789, "c": 8.084}, "sites": [["Ba", "1a", 0, 0, 0], ["Cd", "2d", "1/3", "2/3", 0.3688], ["Sb", "2d", "1/3", "2/3", 0.7369]], "relaxed_in": "r²SCAN+rVV10", "starting_structure": "a calculated one from the Materials Project"}, "values": {"band_gap_eV": 0.53, "gap_type": "indirect, but nearly direct", "valence_top_at": "Γ", "conduction_bottom_at": "near k = (0, 0, 0.19)", "least_direct_gap_eV": 0.55, "least_direct_gap_at": "Γ", "band_gap_with_spin_orbit_eV": 0.29, "gap_type_with_spin_orbit": "indirect", "least_direct_gap_with_spin_orbit_eV": 0.32}, "ground_state": {"method": "r²SCAN+rVV10", "program": "dft", "energy_above_hull_meV_per_atom": 0, "band_gap_eV": 0.26, "band_gap_with_spin_orbit_eV": 0.0, "magnetic_order": "none"}, "notes_on_the_results": {"notes": ["At their nearest, the two edges' k-points lie 0.15 Å⁻¹ apart.", "The remaining notes are on the crystal's structure and ground state.", "Learned potentials relaxed some other structures of this formula and put them higher, and DFT didn't calculate them, so one may still be lower."]}, "run_times": {"this_property": ["HSE06 single point with band energies, 2 runs (5 atoms, 144 k-points): 20 s (bands at 1 k-point) and 27 s (bands at 4 k-points) on 16 vCPUs (AMD EPYC).", "HSE06+SOC single point with band energies, 3 runs (5 atoms, 144 k-points): from 2.1 min (bands at 1 k-point) to 4.3 min (bands at 4 k-points) on 16 vCPUs (AMD EPYC), summing to 11 min.", "Together these used 3.0 vCPU-hours."]}}